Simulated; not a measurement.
{"title": "PH₃(g) → PH₂* + H*, at the two atoms of one dimer (bare Si and bare Si) on otherwise H-covered 3C-SiC(001)-2×1", "sort": "dissociative adsorption", "process": "epitaxy on 3C-SiC from the vapour, or its doping, pretreatment or contamination", "equation": "PH₃(g) → PH₂* + H*", "surface": "H-covered 3C-SiC(001)-2×1: rows of dimers, eight to a cell, on the face that ends in Si. Each dangling bond bears H, except at the reacting site. The site is the two atoms of one dimer (Si and Si), which are bare. What it costs to uncover a site isn't counted. In the equation, * marks a group on the surface.", "molecules": ["phosphine"], "series": [{"series": "dissociative adsorption, as the crystal changes (reaction: PH₃(g) → PH₂* + H*; face: (001)-2×1; cover of the other sites: H; site: the two atoms of one dimer)", "what_changes": "the crystal", "here": "3C-SiC, at the two atoms of one dimer (bare Si and bare Si)"}, {"series": "dissociative adsorption, as the reaction changes (crystal: 3C-SiC; face: (001)-2×1; cover of the other sites: H; at the two atoms of one dimer (bare Si and bare Si))", "what_changes": "the reaction", "here": "PH₃(g) → PH₂* + H*"}], "method": {"slab": "The slab has 7 atomic layers, and was built at the bulk's r²SCAN+rVV10 lattice constants. Its lowest two layers are held, as is the underside's ending of H on dimers. The top's reconstruction and cover were chosen, and weren't tested against others. For this record DFT relaxed all but the 48 held atoms of the slab's 142 (Si₆₄C₄₈H₃₀), in a periodic cell of 12.31 by 12.31 Å at 90° (1.52 nm²) that is 22.5 Å high.", "dft": "Plane-wave PAW DFT in our DFT code, with a cutoff of 510 eV (around which the plane waves fade out), a 2×2 mesh of k-points shifted from Γ by 0.5 and 0.5 of a step, Gaussian smearing of 0.02 eV and a dipole correction. Each gas is one molecule in a box, at the same cutoff. Structures were converged on r²SCAN+rVV10's own forces, to 0.03 eV/Å unless a doubt says otherwise, by our optimiser, in which a learned potential only chooses the next point. Each energy is then a single point with a search for lower electronic states, magnetic ones included. The values in HSE06-D3(BJ), rev-vdW-DF2 and RPBE are such single points on r²SCAN+rVV10's structures, and not those methods' own minima or saddles. RPBE has no dispersion term, so can put a state that dispersion binds, as it does a large adsorbed molecule, far too high.", "search": "Paths were searched with the potential PET-MAD (PET-MAD-S 1.6, learned from r²SCAN without spin), with D3(BJ) added. From 2 choices of reacting atoms it relaxed 102 poses with the bonds half made, tried to climb from 8 of them to saddles, and drove the bonds from 10 other starts, and found 14 paths, repeats included. 3 of the lowest paths were then tried in DFT. The record gives one that runs downhill from the gas if there is one, and otherwise the lowest, preferring those without side reactions. Each saddle has a negative curvature in DFT, and was followed down on both sides. A lower path, or another reaction altogether, may exist. Any barrier between the gas and the path's start wasn't searched for in DFT.", "zero_point_terms": "They are harmonic, from the vibrations of 12 atoms at and around the reacting bonds, with all the others held. Each is for r²SCAN+rVV10's own states, and needn't suit a method whose value is between others.", "warnings": "The optimiser's points go through the program's interface for dynamics, which can warn of a trajectory's energy whenever the search jumps to an unrelated structure. A real change of electronic state at a given structure shows against its single point, and is then listed as a doubt."}, "known_errors": ["This sort of step missed our check against measurements. Against 3 measured activation energies of hydrides' and HCl's sticking on Si(001) and Ge(001), with zero-point terms added and the lowest of our mechanisms for each, r²SCAN+rVV10 was off by 0.33 eV on average (98% of their mean size), and too low in each. On the same structures the error was 0.26 eV (77%) in HSE06-D3(BJ), 0.21 eV (62%) in rev-vdW-DF2, 0.19 eV (57%) in RPBE. An apparent activation energy of sticking is only a rough measure of the saddle's energy from the gas.", "In 94 random steps of this kind, a second search with two to four times the tries found a path more than 0.1 eV lower, or one with no barrier, in 6, where barriers averaged 1.0 eV. Six slower ones hadn't ended, and neither search can find a mechanism that wasn't among its routes.", "On our structures, mostly of non-metals, VASP's single points repeated 133 of r²SCAN+rVV10's barriers to 0.008 eV on average (1% of their mean size), and 159 reaction energies to 0.012 eV (1%). A finer k-mesh moved such values by under 0.01 eV on average (under 1%), and by 0.17 eV at most.", "Energies are electronic ones, extrapolated to no smearing, with no zero-point, thermal or entropy terms and no spin–orbit coupling. They hold for this slab and coverage, and the slab's size wasn't varied for this case."], "reacting_bonds": {"site_and_mechanism": "PH₂ goes to a surface Si atom and H to the other", "bonds_to_form": ["P143–Si11", "H144–Si12"], "bonds_to_break": ["P143–H144"]}, "outcome": "One saddle was found on the path.", "values": [{"quantity": "barrier", "definition": "The energy of the saddle less that of the path's start.", "eV": {"r²SCAN+rVV10": 0.4, "HSE06-D3(BJ)": 0.45, "rev-vdW-DF2": 0.39, "RPBE": 0.39}, "agreement": "The slab's 3 methods with dispersion span 0.06 eV, or 15% of r²SCAN+rVV10's value.", "zero_point_term_to_add_eV": {"r²SCAN+rVV10": -0.09}}, {"quantity": "saddle's energy from the gas", "definition": "The energy of the saddle less that of the reactants apart. It's negative where the saddle lies below the gas's level.", "eV": {"r²SCAN+rVV10": -0.79, "HSE06-D3(BJ)": -0.94, "rev-vdW-DF2": -0.63, "RPBE": -0.1}, "agreement": "The slab's 3 methods with dispersion agree on the sign, and span 0.31 eV, or 39% of r²SCAN+rVV10's value. RPBE, without dispersion, has the same sign as r²SCAN+rVV10.", "zero_point_term_to_add_eV": {"r²SCAN+rVV10": 0.02}}, {"quantity": "reverse barrier", "definition": "The energy of the saddle less that of the path's end.", "eV": {"r²SCAN+rVV10": 2.48, "HSE06-D3(BJ)": 2.55, "rev-vdW-DF2": 2.31, "RPBE": 2.3}, "agreement": "The slab's 3 methods with dispersion span 0.24 eV, or 10% of r²SCAN+rVV10's value.", "zero_point_term_to_add_eV": {"r²SCAN+rVV10": -0.08}}, {"quantity": "adsorption energy", "definition": "The energy of the path's start less that of the reactants apart. It's negative where the gas binds. In that state Si11–P143 formed already, though none of the step's bonds has parted. Only places near the reacting sites were searched.", "eV": {"r²SCAN+rVV10": -1.19, "HSE06-D3(BJ)": -1.39, "rev-vdW-DF2": -1.02, "RPBE": -0.49}, "agreement": "The slab's 3 methods with dispersion agree on the sign, and span 0.37 eV, or 31% of r²SCAN+rVV10's value. RPBE, without dispersion, has the same sign as r²SCAN+rVV10.", "zero_point_term_to_add_eV": {"r²SCAN+rVV10": 0.11}}, {"quantity": "reaction energy", "definition": "The energy of the path's end less that of the reactants apart. It's negative where the step releases energy. The product is the minimum in which this path ends, and may not be the lowest.", "eV": {"r²SCAN+rVV10": -3.26, "HSE06-D3(BJ)": -3.49, "rev-vdW-DF2": -2.95, "RPBE": -2.41}, "agreement": "The slab's 3 methods with dispersion agree on the sign, and span 0.54 eV, or 17% of r²SCAN+rVV10's value. RPBE, without dispersion, has the same sign as r²SCAN+rVV10.", "zero_point_term_to_add_eV": {"r²SCAN+rVV10": 0.11}}], "rate_constants": {"about": "log₁₀ of rates in s⁻¹ over one saddle at one site, by harmonic transition-state theory. Each takes its method's energies, and r²SCAN+rVV10's quantum vibrations of the atoms that the zero-point terms cover, with those under 50 cm⁻¹ raised to that. The spread is that of the methods with dispersion. It isn't the whole error, since tunnelling, other paths, anharmonic motion and the other atoms' entropy are left out. None is given where a barrier is too low for the theory, or from a molecule that the method binds by under 3kT. They haven't been checked against measurements, and aren't rates of growth or etching.", "tables": [{"of": "From the gas over the saddle. It's for a free site and an ideal gas at 1 Torr, and holds while adsorbed molecules mostly desorb again. None is given where they would mostly fill the site.", "rates": [{"celsius": 1100, "log10_per_second": {"r²SCAN+rVV10": null, "HSE06-D3(BJ)": null, "rev-vdW-DF2": 4.3, "RPBE": 2.3}}, {"celsius": 1350, "log10_per_second": {"r²SCAN+rVV10": 4.5, "HSE06-D3(BJ)": null, "rev-vdW-DF2": 4.0, "RPBE": 2.4}}, {"celsius": 1600, "log10_per_second": {"r²SCAN+rVV10": 4.3, "HSE06-D3(BJ)": null, "rev-vdW-DF2": 3.9, "RPBE": 2.4}}]}, {"of": "From the path's start over the saddle. The molecule can desorb instead, so this doesn't rank gases by how readily they react.", "rates": [{"celsius": 1100, "log10_per_second": {"r²SCAN+rVV10": 11.4, "HSE06-D3(BJ)": 11.2, "rev-vdW-DF2": 11.5, "RPBE": 11.4}, "spread_in_decades": 0.3}, {"celsius": 1350, "log10_per_second": {"r²SCAN+rVV10": 11.6, "HSE06-D3(BJ)": 11.5, "rev-vdW-DF2": 11.6, "RPBE": null}, "spread_in_decades": 0.1}, {"celsius": 1600, "log10_per_second": {"r²SCAN+rVV10": 11.8, "HSE06-D3(BJ)": 11.6, "rev-vdW-DF2": 11.8, "RPBE": null}, "spread_in_decades": 0.2}]}, {"of": "Backwards from the path's end over the saddle.", "rates": [{"celsius": 1100, "log10_per_second": {"r²SCAN+rVV10": 4.3, "HSE06-D3(BJ)": 4.0, "rev-vdW-DF2": 4.9, "RPBE": 4.9}, "spread_in_decades": 0.9}, {"celsius": 1350, "log10_per_second": {"r²SCAN+rVV10": 5.7, "HSE06-D3(BJ)": 5.4, "rev-vdW-DF2": 6.2, "RPBE": 6.2}, "spread_in_decades": 0.8}, {"celsius": 1600, "log10_per_second": {"r²SCAN+rVV10": 6.7, "HSE06-D3(BJ)": 6.5, "rev-vdW-DF2": 7.1, "RPBE": 7.1}, "spread_in_decades": 0.6}]}]}, "notes": ["HSE06-D3(BJ)'s values are less sure, since the program warned of the surface before the step (dispersion reference change)."], "states": {"about": "All of these are r²SCAN+rVV10's, unless a key names another method. An atom's number is its place in the cell, and a bonded neighbour is any atom within about 1.3 times the sum of the covalent radii, which at a saddle can be a mere contact. Energies count from the surface before the step, with any arriving gas far away. An imaginary wavenumber is from DFT's curvature along a direction that the optimiser's model gave, so its size is a lower limit. Stiff vibrations are the harmonic ones above 1300 cm⁻¹, of the atoms around the reacting bonds alone. Bader's charges are left out where their basins were doubtful, and on a slab with covalent bonds between like atoms, where their signs can mislead. Löwdin's are on another scale, and are too positive by the electrons that their orbitals miss, as their mean shows. A slab's gap and edges are those of the whole thin slab at its k-points, surface states and underside included, so they aren't the material's own. Those points omit Γ, so they can overstate even the slab's gap, and serve only to compare states. Where a molecule has no bound empty level, its LUMO is a state of its box. The dipole is the whole cell's, and is positive where its positive end is on top.", "in_order": [{"state": "the surface before the step", "is": "a minimum", "bonded_neighbours_Å": {"Si11": "C23 1.99, C27 1.99, Si12 2.37", "Si12": "C24 1.83, C28 1.83, Si11 2.37"}, "loewdin_charges_e": {"Si11": 0.19, "Si12": 0.81, "mean of all atoms": 0.04}, "gap_eV": {"r²SCAN+rVV10": 1.06, "HSE06-D3(BJ)": 1.6}, "band_edges_from_the_vacuum_eV": {"r²SCAN+rVV10": {"highest_filled": -4.86, "lowest_empty": -3.8}, "HSE06-D3(BJ)": {"highest_filled": -5.12, "lowest_empty": -3.51}}, "dipole_e_Å": 0.03}, {"state": "the arriving gas", "is": "a molecule of PH₃", "lengths_Å": {"P143–H144": 1.42}, "stiff_vibrations_per_cm": [2395, 2403, 2405], "bonded_neighbours_Å": {"P143": "H144 1.42, H145 1.42, H146 1.42", "H144": "P143 1.42"}, "loewdin_charges_e": {"P143": 0.06, "H144": 0.04, "mean of all atoms": 0.05}, "homo_lumo_gap_eV": {"r²SCAN+rVV10": 6.77, "HSE06-D3(BJ)": 6.92}}, {"state": "the path's start", "is": "a minimum", "energy_eV": -1.19, "lengths_Å": {"P143–Si11": 2.33, "H144–Si12": 3.51, "P143–H144": 1.4}, "stiff_vibrations_per_cm": [2386, 2487, 2501], "bonded_neighbours_Å": {"Si11": "C27 1.85, C23 1.85, P143 2.33, Si12 2.41", "Si12": "C24 1.98, C28 1.98, Si11 2.41", "P143": "H145 1.40, H144 1.40, H146 1.42, Si11 2.33", "H144": "P143 1.40"}, "loewdin_charges_e": {"Si11": 0.65, "Si12": 0.11, "P143": 0.43, "H144": 0.09, "mean of all atoms": 0.04}, "gap_eV": {"r²SCAN+rVV10": 1.55, "HSE06-D3(BJ)": 2.03}, "dipole_e_Å": 0.57}, {"state": "the saddle", "is": "a saddle", "energy_eV": -0.79, "lengths_Å": {"P143–Si11": 2.28, "H144–Si12": 2.23, "P143–H144": 1.54}, "angles_deg": {"H144–P143–Si11": 89, "P143–H144–Si12": 111}, "imaginary_wavenumber_per_cm": 780, "stiff_vibrations_per_cm": [1637, 2277, 2470], "bonded_neighbours_Å": {"Si11": "C23 1.86, C27 1.86, P143 2.28, Si12 2.38", "Si12": "C28 1.94, C24 1.95, Si11 2.38", "P143": "H145 1.41, H146 1.43, H144 1.54, Si11 2.28", "H144": "P143 1.54"}, "loewdin_charges_e": {"Si11": 0.63, "Si12": 0.23, "P143": 0.29, "H144": 0.06, "mean of all atoms": 0.04}, "gap_eV": {"r²SCAN+rVV10": 1.74, "HSE06-D3(BJ)": 2.16}, "dipole_e_Å": 0.43}, {"state": "the path's end", "is": "a minimum", "energy_eV": -3.26, "lengths_Å": {"P143–Si11": 2.28, "H144–Si12": 1.49, "P143–H144": 3.8}, "stiff_vibrations_per_cm": [2192, 2368, 2413], "bonded_neighbours_Å": {"Si11": "C27 1.89, C23 1.90, P143 2.28, Si12 2.37", "Si12": "H144 1.49, C24 1.88, C28 1.88, Si11 2.37", "P143": "H146 1.42, H145 1.42, Si11 2.28", "H144": "Si12 1.49"}, "loewdin_charges_e": {"Si11": 0.61, "Si12": 0.65, "P143": -0.03, "H144": -0.08, "mean of all atoms": 0.04}, "gap_eV": {"r²SCAN+rVV10": 2.49, "HSE06-D3(BJ)": 3.04}, "dipole_e_Å": 0.09}]}, "structures": {"about": "Positions in Å of the reacting groups and the atoms that hold them, with the vacuum along +z. The slab is periodic in its plane, so two bonded atoms may be printed a cell apart. The minima and saddles are r²SCAN+rVV10's.", "the path's start": "Si11 6.67 6.16 13.64; Si12 9.05 6.15 13.97; C23 6.17 4.60 12.77; C24 9.22 4.60 12.75; C27 6.17 7.71 12.77; C28 9.22 7.71 12.75; P143 6.21 6.18 15.92; H144 6.86 5.07 16.49; H145 6.94 7.24 16.48; H146 5.00 6.22 16.66", "the saddle": "Si11 6.60 6.15 13.66; Si12 8.96 6.16 13.90; C23 6.16 4.59 12.75; C24 9.22 4.60 12.76; C27 6.16 7.72 12.77; C28 9.23 7.71 12.76; P143 6.59 5.97 15.93; H144 8.08 5.62 15.88; H145 6.77 7.29 16.38; H146 5.53 5.55 16.80", "the path's end": "Si11 6.52 6.17 13.82; Si12 8.90 6.15 13.77; C23 6.17 4.62 12.78; C24 9.22 4.60 12.75; C27 6.17 7.71 12.78; C28 9.22 7.71 12.76; P143 5.90 6.10 16.01; H144 9.59 6.15 15.09; H145 7.05 6.84 16.41; H146 5.06 7.24 16.01"}, "run_times": ["relaxations with the learned potential PET-MAD and D3(BJ) (142 atoms): 204 s on 8 vCPUs (AMD EPYC).", "search for the step's paths with the learned potential PET-MAD and D3(BJ) (146 atoms): 3,465 s on 16 vCPUs (Intel Xeon).", "r²SCAN+rVV10 relaxation in our DFT code, with the learned potential PET-MAD choosing the steps, 3 runs (142 to 146 atoms): 69 to 196 s each on 16 vCPUs (AMD EPYC, Intel Xeon).", "r²SCAN+rVV10 single point in our DFT code, with a search for lower electronic states, 6 runs (142 to 146 atoms): 110 to 178 s each on 16 vCPUs (AMD EPYC, Intel Xeon).", "r²SCAN+rVV10 relaxation of a molecule in our DFT code, with the learned potential PET-MAD choosing the steps, 2 runs (4 atoms): 12 to 22 s each on 8 vCPUs (AMD EPYC).", "r²SCAN+rVV10 single point of a molecule in our DFT code, with a search for lower electronic states (4 atoms): 16 s on 8 vCPUs (AMD EPYC).", "r²SCAN+rVV10 search for saddles and their ends in our DFT code, with the learned potential PET-MAD choosing the steps (146 atoms): 792 s on 16 vCPUs (AMD EPYC).", "rev-vdW-DF2 single point of a molecule in our DFT code, with a search for lower electronic states (4 atoms): 9 s on 8 vCPUs (AMD EPYC).", "RPBE single point of a molecule in our DFT code, with a search for lower electronic states (4 atoms): 6 s on 8 vCPUs (AMD EPYC).", "HSE06-D3(BJ) single point of a molecule in our DFT code, with a search for lower electronic states (4 atoms): 10 s on 8 vCPUs (AMD EPYC).", "rev-vdW-DF2 single point in our DFT code, with a search for lower electronic states (142 atoms): 78 s on 16 vCPUs (AMD EPYC).", "RPBE single point in our DFT code, with a search for lower electronic states (142 atoms): 84 s on 16 vCPUs (AMD EPYC).", "HSE06-D3(BJ) single point in our DFT code, with a search for lower electronic states (142 atoms): 20 s on one H200.", "rev-vdW-DF2 single points on 3 structures in our DFT code, with a search for lower electronic states (146 atoms): 213 s on 16 vCPUs (AMD EPYC).", "RPBE single points on 3 structures in our DFT code, with a search for lower electronic states (146 atoms): 169 s on 16 vCPUs (AMD EPYC).", "HSE06-D3(BJ) single points on 3 structures in our DFT code, with a search for lower electronic states (146 atoms): 54 s on one H100.", "r²SCAN+rVV10 force constants by finite differences in our DFT code, 4 runs (142 to 146 atoms): 419 to 2,002 s each on 16 vCPUs (AMD EPYC, Intel Xeon).", "r²SCAN+rVV10 force constants by finite differences in our DFT code (4 atoms): 36 s on 8 vCPUs (AMD EPYC)."]}